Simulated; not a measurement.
{"formula": "TiFeCoGe", "space_group": "F-43m", "property": "magnetocrystalline anisotropy and orbital moments", "method": {"name": "r²SCAN with spin–orbit coupling, in the projected form, by second variation, summed by tetrahedra", "program": "dft", "known_error": "On 20 ferromagnetic metals in our tests, given their measured structures and orders, it had the measured easy direction for 16 and the anisotropy constant within a factor of two for 10, but another order can reverse its sign. r²SCAN has no unique form for spins that can tilt. On 60 random magnets with small cells, in the DFT code but with smearing, older PAW data and coarser k-meshes, the spin–orbit part in its multicollinear form, which we trust less, differed from the projected form's by a median of 21%, and had the other sign for 6. In the projected form, second variation came within 10% of self-consistent runs for 56 of the 58 of those that had both."}, "notes": ["The anisotropy is for 0 K, and includes the dipolar energy. We haven't tested the orbital moments against measurements.", "The remaining notes are on the crystal's structure and ground state.", "r²SCAN puts the magnetic metals Cr, Fe and Co too low in energy beside many of their compounds, so one that has been made can seem unstable, most of all where that element is among its competing phases.", "r²SCAN can give a metal moments that are too large, or that the real one lacks, and can choose the wrong order."], "caution": "The crystal's structure or ground state is in some doubt; see the notes after the results.", "values": {"anisotropy_constant_MJ_per_m3": -0.6, "anisotropy_energy_meV_per_magnetic_atom": -0.091, "easy_plane_at_right_angles_to": "c", "direction_is_clear_of_the_k_point_error": true, "orbital_moments_μB": {"spins along c": {"Fe": 0.023, "Co": 0.038}, "spins along a": {"Fe": 0.026, "Co": 0.038}}}, "structure": {"cell": {"a": 5.806}, "sites": [["Ti", "4a", 0, 0, 0], ["Fe", "4c", 0.25, 0.25, 0.25], ["Co", "4d", 0.75, 0.75, 0.75], ["Ge", "4b", 0.5, 0.5, 0.5]], "relaxed_in": "r²SCAN", "starting_structure": "a calculated one from the Materials Project"}, "ground_state": {"method": "r²SCAN", "program": "dft", "energy_above_hull_meV_per_atom": 82, "magnetic_order": "antiferromagnetic"}, "notes_on_the_results": {"notes": ["In the calculated order, spins are opposed in 1/3 of the Co–Fe pairs at 2.90 Å and in 2/3 of the Co–Co pairs at 4.11 Å. The real crystal's pattern can be another.", "Spin–orbit coupling is added to the collinear state by second variation. In r²SCAN the spin moments within atomic spheres are Fe ±1.46, Co ±1.11 μB. The magnetic atoms are taken to be those of Fe and Co.", "The spins lie in the plane at right angles to c. Along c they cost 0.091 meV per magnetic atom more, so K = −0.60 MJ/m³, to within about 0.01 from the k-points and how they are summed. The order has less symmetry than the crystal, and this is for the domain whose spins are reversed by the shortest step along [011] and kept by that along [110].", "In meV per magnetic atom, the energy along a less that along c is made of −0.070 from spin–orbit coupling in second variation with smearing, −0.001 from removing the smearing and −0.021 from the dipolar fields between the atoms (without a sample's shape). Half the change in each element's spin–orbit energy is Ti +0.000, Fe −0.045, Co −0.032, Ge +0.008. That splits what two elements cause together equally between them, and would add up to the first part if second order were exact.", "Orbital moments are means over a site's atoms, projected on orthogonalised (Löwdin) atomic orbitals, in second variation, and positive where parallel to the atom's spin.", "The dipolar part is summed over the spin density of the run without spin–orbit coupling. It leaves out each atom's field on itself, taking an atom to be all the points that lie nearest to it. With touching spheres as the atoms, it would be −0.019 meV per magnetic atom, in place of −0.021.", "In its projected form, r²SCAN sees the spin density only along the direction that is being tested, so a tilt of the spins away from that direction has no exchange field.", "The finest k-mesh has 4,536 points. The directions' energies are summed on it by tetrahedra, which have no smearing but converge more slowly with the k-mesh. The density, the spin and orbital moments and the elements' shares have a Gaussian smearing of 0.1 eV. The PAW data and the cutoff, of 561 eV, are the defaults of the DFT code.", "The remaining notes are on the crystal's structure and ground state.", "In its magnetic order, a distortion strains the crystal by up to 2.8%, which is averaged out in the structure that is given."]}, "run_times": {"this_property": ["r²SCAN single point (8 atoms, 567 k-points, spin-polarised): 47 s on 4 vCPUs (Intel Xeon).", "NumPy and SciPy, dipolar sum over the spin density: 6 s on 4 vCPUs (Intel Xeon).", "r²SCAN single point with force-theorem magnetic anisotropy, continued from the converged state (8 atoms, 567 k-points, 4,536-point k-mesh for the non-self-consistent bands, spin-polarised): 6.5 min on 4 vCPUs (Intel Xeon).", "Together these used 30 vCPU-minutes."]}}